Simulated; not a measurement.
{"formula": "VNiRuRh", "space_group": "Pmmm", "property": "plasma frequency and Fermi velocity", "method": {"name": "r²SCAN", "program": "The DFT code and BoltzTraP2 26.3.1", "known_error": "In our tests on 28 metals, its plasma frequencies missed the measured ones by 13% in the median and were mostly too high, most of all in the magnets Fe and FeSn, at 1.7 and 2.6 times the measured."}, "notes": ["BoltzTraP2 interpolated the bands from 595 irreducible k-points. The sums over the Fermi surface are at 300 K, without spin–orbit coupling. The plasma frequency is Drude's, unscreened. All electrons are taken to have one mean free path λ, which isn't calculated. Correlations that make electrons heavier are left out."], "values": {"plasma_frequency_eV": 5.14, "rms_fermi_velocity_1e5_m_per_s": 4.5, "resistivity_times_mean_free_path_1e-16_ohm_m2": 9.07, "lowest_plasma_frequency_eV": 4.41, "highest_plasma_frequency_eV": 5.9, "resistivity_times_mean_free_path_along_best_axis_1e-16_ohm_m2": 7.04, "resistivity_times_mean_free_path_along_worst_axis_1e-16_ohm_m2": 12.0}, "structure": {"cell": {"a": 3.519, "b": 3.732, "c": 3.835}, "sites": [["V", "1a", 0, 0, 0], ["Ni", "1g", 0, 0.5, 0.5], ["Ru", "1f", 0.5, 0.5, 0], ["Rh", "1d", 0.5, 0, 0.5]], "relaxed_in": "r²SCAN", "starting_structure": "a calculated one from the Alexandria database"}, "ground_state": {"method": "r²SCAN", "program": "dft", "energy_above_hull_meV_per_atom": 22, "magnetic_order": "none"}, "notes_on_the_results": {"notes": ["The plasma frequency is 5.90 eV along c, 5.01 along b and 4.41 along a, with a root mean square of 5.14. On their own k-mesh, these sums have 0.63 states per eV and atom at the Fermi level.", "The resistivity times λ is 7.04 × 10⁻¹⁶ Ω m² along c, 9.53 along b and 12.0 along a, with a harmonic mean of 9.07."]}, "run_times": {"this_property": ["r²SCAN single point with band energies, 3 runs (4 atoms, 896 k-points): from 12 s (bands at 250 k-points) to 15 s (bands at 320 k-points) on 4 vCPUs (AMD EPYC), summing to 41 s.", "BoltzTraP2, band interpolation and Boltzmann transport, 2 runs (4 atoms, 8 bands): 7 s (250 irreducible k-points) and 10 s (595 irreducible k-points) on 4 vCPUs (AMD EPYC).", "Together these used 3.9 vCPU-minutes."]}}